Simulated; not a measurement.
{"material": "amorphous Mg₀.₆Y₀.₄O₁.₀₃N₀.₁₁ on GaN", "family": "amorphous insulators on GaN and silicon carbide", "design": {"channel": "GaN", "host": "Mg", "guest": "Y", "share": 0.4, "nitrogen": 0.1}, "what": "one periodic stack of amorphous Mg₀.₆Y₀.₄O₁.₀₃N₀.₁₁ and GaN(0001), with two interfaces", "formula": "Ga120Mg34Y23H18N127O67", "method": "Quenched from the melt with the learned potential PET-MAD, and partly relaxed in r²SCAN with the channel's inner planes held. The barriers use this stack's line-up, HSE06 edges for the channel, and dielectric-dependent PBE0 edges for the vibrating glass. The channel is two mirrored halves, whose backs are capped with hydrogen and face each other across a gap.", "check_against_measurements": {"summary": "Barriers for holes were compared with 18 photoemission values from three groups, mostly of simple oxides on GaN. A change of insulator within one group's values was 0.63 eV off, against 1.03 eV for predicting no change, but among the metal oxides alone it was hardly better than predicting no change. Barriers for electrons failed the same check (1.6 eV off, no better than no change), and oxynitrides, the interface's own dipole and the other properties are unchecked.", "properties": {"barrier for holes": {"bar": "missed, with an error in a change of 0.63 eV, where 0.5 was allowed and predicting no change gives 1.03", "least_change_taken_as_resolved": "0.65 eV"}}, "failed": {"barrier for electrons": "an error in a change of 1.63 eV, against a bar of 0.50 and 1.60 for predicting no change"}}, "known_limit": "Against 12 measured cases on GaN and SiC, ten of this method's conduction edges were within about 0.8 eV, as often high as low. MgO's was about 3 eV too low, and that of an oxide of Al and Ti 1.5 eV too high. So a change in the barrier for electrons between insulators was no better than predicting none.", "caveats": ["By our own rule, a cell is partly crystallised if its cations' strongest Bragg peak is over half a perfect crystal's. Glassy ones have 0.15 to 0.4 of it, and some lie between.", "The hybrid's gaps of these glasses can miss those of real films by about 2 eV either way. Silica's is 9.9 eV against a measured 8.9 (Afanas'ev and Stesmans, 2000), and MgO's barriers on GaN are 2.3 eV for holes and 0.1 for electrons, against a measured 1.2 and 2.8 (Supardan and colleagues, 2019)."], "why_null": "On GaN, this method put the conduction edge about 3 eV too low for MgO, and 1.5 eV too high for an oxide of Al and Ti, so it gives no barrier for electrons for insulators like those.", "against_photoemission": "This very pair wasn't compared. In the check's MgO on GaN, the insulator's conduction edge over the channel's valence edge is 2.91 eV below one group's measured value, and the barrier for holes is 1.12 eV above one group's measured value. Nitrogen moves the valence edge, and this design may miss by another amount.", "quench_ps": 13.8, "partly_crystallised": false, "strongest_bragg_peak_of_the_cations": 0.326, "barriers_ev": {"electrons": null, "holes": 0.171}, "r2scan_gap_at_one_k_point_ev": 1.534, "largest_force_left_ev_angstrom": 0.108, "structure_from_learned_potential": {"lattice_angstrom": [[9.567, 5.524, 0.0], [-9.567, 5.524, 0.0], [0.0, 0.0, 47.434]], "sites_fractional": [["Ga", 0.0104, 0.5012, 0.594], ["Ga", 0.1642, 0.8312, 0.5899], ["Ga", 0.0003, 0.0021, 0.5912], ["Ga", 0.1673, 0.3332, 0.5928], ["Ga", 0.338, 0.6673, 0.5927], ["Ga", 0.3353, 0.1661, 0.5919], ["Ga", 0.4977, 0.4997, 0.5831], ["Ga", 0.6667, 0.8374, 0.592], ["Ga", 0.4974, 0.9938, 0.5897], ["Ga", 0.6685, 0.3342, 0.5918], ["Ga", 0.8365, 0.6659, 0.591], ["Ga", 0.8341, 0.1705, 0.5918], ["N", 0.1716, 0.6669, 0.5782], ["N", 0.3329, 0.0002, 0.5774], ["N", 0.1692, 0.1671, 0.5783], ["N", 0.331, 0.4985, 0.5769], ["N", 0.5013, 0.8306, 0.5768], ["N", 0.502, 0.3338, 0.5778], ["N", 0.6677, 0.6676, 0.5785], ["N", 0.8336, 0.0021, 0.5781], ["N", 0.6645, 0.1666, 0.5779], ["N", 0.8382, 0.4991, 0.5789], ["N", 0.9971, 0.8341, 0.5773], ["N", 0.0025, 0.3335, 0.5783], ["Ga", 0.1671, 0.666, 0.5372], ["Ga", 0.3332, 0.9999, 0.5366], ["Ga", 0.1669, 0.167, 0.5372], ["Ga", 0.3304, 0.4998, 0.5358], ["Ga", 0.4999, 0.8325, 0.5364], ["Ga", 0.5002, 0.331, 0.5359], ["Ga", 0.669, 0.6692, 0.5361], ["Ga", 0.8336, 0.0008, 0.537], ["Ga", 0.6668, 0.1665, 0.5369], ["Ga", 0.8348, 0.4996, 0.5374], ["Ga", 0.9999, 0.8341, 0.5365], ["Ga", 0.0002, 0.3336, 0.5373], ["N", 0.0, 0.5, 0.5233], ["N", 0.1667, 0.8333, 0.5233], ["N", 0.0, 0.0, 0.5233], ["N", 0.1667, 0.3333, 0.5233], ["N", 0.3333, 0.6667, 0.5233], ["N", 0.3333, 0.1667, 0.5233], ["N", 0.5, 0.5, 0.5233], ["N", 0.6667, 0.8333, 0.5233], ["N", 0.5, 0.0, 0.5233], ["N", 0.6667, 0.3333, 0.5233], ["N", 0.8333, 0.6667, 0.5233], ["N", 0.8333, 0.1667, 0.5233], ["Ga", 0.0, 0.5, 0.482], ["Ga", 0.1667, 0.8333, 0.482], ["Ga", 0.0, 0.0, 0.482], ["Ga", 0.1667, 0.3333, 0.482], ["Ga", 0.3333, 0.6667, 0.482], ["Ga", 0.3333, 0.1667, 0.482], ["Ga", 0.5, 0.5, 0.482], ["Ga", 0.6667, 0.8333, 0.482], ["Ga", 0.5, 0.0, 0.482], ["Ga", 0.6667, 0.3333, 0.482], ["Ga", 0.8333, 0.6667, 0.482], ["Ga", 0.8333, 0.1667, 0.482], ["N", 0.1667, 0.6667, 0.4685], ["N", 0.3333, 1.0, 0.4685], ["N", 0.1667, 0.1667, 0.4685], ["N", 0.3333, 0.5, 0.4685], ["N", 0.5, 0.8333, 0.4685], ["N", 0.5, 0.3333, 0.4685], ["N", 0.6667, 0.6667, 0.4685], ["N", 0.8333, 1.0, 0.4685], ["N", 0.6667, 0.1667, 0.4685], ["N", 0.8333, 0.5, 0.4685], ["N", 0.0, 0.8333, 0.4685], ["N", 1.0, 0.3333, 0.4685], ["Ga", 0.1667, 0.6667, 0.4273], ["Ga", 0.3333, 1.0, 0.4273], ["Ga", 0.1667, 0.1667, 0.4273], ["Ga", 0.3333, 0.5, 0.4273], ["Ga", 0.5, 0.8333, 0.4273], ["Ga", 0.5, 0.3333, 0.4273], ["Ga", 0.6667, 0.6667, 0.4273], ["Ga", 0.8333, 1.0, 0.4273], ["Ga", 0.6667, 0.1667, 0.4273], ["Ga", 0.8333, 0.5, 0.4273], ["Ga", 0.0, 0.8333, 0.4273], ["Ga", 1.0, 0.3333, 0.4273], ["N", 0.0, 0.5, 0.4138], ["N", 0.1667, 0.8333, 0.4138], ["N", 0.0, 0.0, 0.4138], ["N", 0.1667, 0.3333, 0.4138], ["N", 0.3333, 0.6667, 0.4138], ["N", 0.3333, 0.1667, 0.4138], ["N", 0.5, 0.5, 0.4138], ["N", 0.6667, 0.8333, 0.4138], ["N", 0.5, 0.0, 0.4138], ["N", 0.6667, 0.3333, 0.4138], ["N", 0.8333, 0.6667, 0.4138], ["N", 0.8333, 0.1667, 0.4138], ["Ga", 0.0, 0.5, 0.3725], ["Ga", 0.1667, 0.8333, 0.3725], ["Ga", 0.0, 0.0, 0.3725], ["Ga", 0.1667, 0.3333, 0.3725], ["Ga", 0.3333, 0.6667, 0.3725], ["Ga", 0.3333, 0.1667, 0.3725], ["Ga", 0.5, 0.5, 0.3725], ["Ga", 0.6667, 0.8333, 0.3725], ["Ga", 0.5, 0.0, 0.3725], ["Ga", 0.6667, 0.3333, 0.3725], ["Ga", 0.8333, 0.6667, 0.3725], ["Ga", 0.8333, 0.1667, 0.3725], ["N", 0.1667, 0.6667, 0.359], ["N", 0.3333, 1.0, 0.359], ["N", 0.1667, 0.1667, 0.359], ["N", 0.3333, 0.5, 0.359], ["N", 0.5, 0.8333, 0.359], ["N", 0.5, 0.3333, 0.359], ["N", 0.6667, 0.6667, 0.359], ["N", 0.8333, 1.0, 0.359], ["N", 0.6667, 0.1667, 0.359], ["N", 0.8333, 0.5, 0.359], ["N", 0.0, 0.8333, 0.359], ["N", 1.0, 0.3333, 0.359], ["H", 0.3333, 1.0, 0.3375], ["H", 0.1667, 0.1667, 0.3375], ["H", 0.3333, 0.5, 0.3375], ["H", 0.5, 0.8333, 0.3375], ["H", 0.6667, 0.6667, 0.3375], ["H", 0.6667, 0.1667, 0.3375], ["H", 0.8333, 0.5, 0.3375], ["H", 0.0, 0.8333, 0.3375], ["H", 1.0, 0.3333, 0.3375], ["Ga", 0.9978, 0.5028, 0.9982], ["Ga", 0.1664, 0.8345, 0.0016], ["Ga", 0.9827, 0.9857, 0.0019], ["Ga", 0.1773, 0.3237, 0.9964], ["Ga", 0.336, 0.6616, 0.9995], ["Ga", 0.317, 0.1806, 0.9991], ["Ga", 0.5075, 0.5096, 0.9966], ["Ga", 0.6862, 0.838, 0.0013], ["Ga", 0.5089, 0.0058, 0.0014], ["Ga", 0.6534, 0.3268, 0.003], ["Ga", 0.8339, 0.6899, 0.003], ["Ga", 0.8364, 0.1739, 0.9984], ["N", 0.1698, 0.6672, 0.0125], ["N", 0.3363, 0.0097, 0.0109], ["N", 0.1474, 0.1531, 0.0156], ["N", 0.3353, 0.497, 0.0125], ["N", 0.5063, 0.8328, 0.0116], ["N", 0.4917, 0.3361, 0.0139], ["N", 0.6617, 0.6667, 0.0164], ["N", 0.8319, 0.0112, 0.0154], ["N", 0.6718, 0.1716, 0.0148], ["N", 0.8276, 0.5063, 0.0111], ["N", 0.0068, 0.835, 0.0169], ["N", 0.0089, 0.3395, 0.0103], ["Ga", 0.1672, 0.6662, 0.0543], ["Ga", 0.3337, 0.0026, 0.0539], ["Ga", 0.1643, 0.1653, 0.0555], ["Ga", 0.3338, 0.4988, 0.0537], ["Ga", 0.501, 0.8324, 0.0542], ["Ga", 0.4981, 0.3343, 0.0547], ["Ga", 0.6646, 0.6655, 0.0562], ["Ga", 0.8334, 0.002, 0.0557], ["Ga", 0.6684, 0.1671, 0.0555], ["Ga", 0.8331, 0.5013, 0.0542], ["Ga", 0.0013, 0.8341, 0.0567], ["Ga", 0.0023, 0.3338, 0.053], ["N", 0.0, 0.5, 0.0682], ["N", 0.1667, 0.8333, 0.0682], ["N", 0.0, 0.0, 0.0682], ["N", 0.1667, 0.3333, 0.0682], ["N", 0.3333, 0.6667, 0.0682], ["N", 0.3333, 0.1667, 0.0682], ["N", 0.5, 0.5, 0.0682], ["N", 0.6667, 0.8333, 0.0682], ["N", 0.5, 0.0, 0.0682], ["N", 0.6667, 0.3333, 0.0682], ["N", 0.8333, 0.6667, 0.0682], ["N", 0.8333, 0.1667, 0.0682], ["Ga", 0.0, 0.5, 0.1095], ["Ga", 0.1667, 0.8333, 0.1095], ["Ga", 0.0, 0.0, 0.1095], ["Ga", 0.1667, 0.3333, 0.1095], ["Ga", 0.3333, 0.6667, 0.1095], ["Ga", 0.3333, 0.1667, 0.1095], ["Ga", 0.5, 0.5, 0.1095], ["Ga", 0.6667, 0.8333, 0.1095], ["Ga", 0.5, 0.0, 0.1095], ["Ga", 0.6667, 0.3333, 0.1095], ["Ga", 0.8333, 0.6667, 0.1095], ["Ga", 0.8333, 0.1667, 0.1095], ["N", 0.1667, 0.6667, 0.123], ["N", 0.3333, 1.0, 0.123], ["N", 0.1667, 0.1667, 0.123], ["N", 0.3333, 0.5, 0.123], ["N", 0.5, 0.8333, 0.123], ["N", 0.5, 0.3333, 0.123], ["N", 0.6667, 0.6667, 0.123], ["N", 0.8333, 1.0, 0.123], ["N", 0.6667, 0.1667, 0.123], ["N", 0.8333, 0.5, 0.123], ["N", 0.0, 0.8333, 0.123], ["N", 1.0, 0.3333, 0.123], ["Ga", 0.1667, 0.6667, 0.1643], ["Ga", 0.3333, 1.0, 0.1643], ["Ga", 0.1667, 0.1667, 0.1643], ["Ga", 0.3333, 0.5, 0.1643], ["Ga", 0.5, 0.8333, 0.1643], ["Ga", 0.5, 0.3333, 0.1643], ["Ga", 0.6667, 0.6667, 0.1643], ["Ga", 0.8333, 1.0, 0.1643], ["Ga", 0.6667, 0.1667, 0.1643], ["Ga", 0.8333, 0.5, 0.1643], ["Ga", 0.0, 0.8333, 0.1643], ["Ga", 1.0, 0.3333, 0.1643], ["N", 0.0, 0.5, 0.1778], ["N", 0.1667, 0.8333, 0.1778], ["N", 0.0, 0.0, 0.1778], ["N", 0.1667, 0.3333, 0.1778], ["N", 0.3333, 0.6667, 0.1778], ["N", 0.3333, 0.1667, 0.1778], ["N", 0.5, 0.5, 0.1778], ["N", 0.6667, 0.8333, 0.1778], ["N", 0.5, 0.0, 0.1778], ["N", 0.6667, 0.3333, 0.1778], ["N", 0.8333, 0.6667, 0.1778], ["N", 0.8333, 0.1667, 0.1778], ["Ga", 0.0, 0.5, 0.219], ["Ga", 0.1667, 0.8333, 0.219], ["Ga", 0.0, 0.0, 0.219], ["Ga", 0.1667, 0.3333, 0.219], ["Ga", 0.3333, 0.6667, 0.219], ["Ga", 0.3333, 0.1667, 0.219], ["Ga", 0.5, 0.5, 0.219], ["Ga", 0.6667, 0.8333, 0.219], ["Ga", 0.5, 0.0, 0.219], ["Ga", 0.6667, 0.3333, 0.219], ["Ga", 0.8333, 0.6667, 0.219], ["Ga", 0.8333, 0.1667, 0.219], ["N", 0.1667, 0.6667, 0.2325], ["N", 0.3333, 1.0, 0.2325], ["N", 0.1667, 0.1667, 0.2325], ["N", 0.3333, 0.5, 0.2325], ["N", 0.5, 0.8333, 0.2325], ["N", 0.5, 0.3333, 0.2325], ["N", 0.6667, 0.6667, 0.2325], ["N", 0.8333, 1.0, 0.2325], ["N", 0.6667, 0.1667, 0.2325], ["N", 0.8333, 0.5, 0.2325], ["N", 0.0, 0.8333, 0.2325], ["N", 1.0, 0.3333, 0.2325], ["H", 0.3333, 1.0, 0.254], ["H", 0.1667, 0.1667, 0.254], ["H", 0.3333, 0.5, 0.254], ["H", 0.5, 0.8333, 0.254], ["H", 0.6667, 0.6667, 0.254], ["H", 0.6667, 0.1667, 0.254], ["H", 0.8333, 0.5, 0.254], ["H", 0.0, 0.8333, 0.254], ["H", 1.0, 0.3333, 0.254], ["O", 0.1167, 0.7965, 0.8324], ["O", 0.3876, 0.1471, 0.9274], ["Y", 0.166, 0.6565, 0.9346], ["Mg", 0.1844, 0.1772, 0.6468], ["Y", 0.2057, 0.6743, 0.8677], ["Mg", 0.076, 0.1528, 0.8266], ["Mg", 0.1985, 0.4638, 0.8136], ["O", 0.1518, 0.8386, 0.9624], ["O", 0.428, 0.0489, 0.7434], ["Y", 0.8553, 0.491, 0.6538], ["Y", 0.8083, 0.9211, 0.7651], ["Mg", 0.8949, 0.2642, 0.7903], ["O", 0.8186, 0.8314, 0.6838], ["Mg", 0.9935, 0.8393, 0.9437], ["O", 0.6611, 0.3296, 0.6313], ["Y", 0.6545, 0.6662, 0.6569], ["O", 0.9719, 0.9641, 0.8401], ["Mg", 0.9659, 0.3232, 0.6958], ["Mg", 0.6986, 0.3279, 0.8112], ["N", 0.0437, 0.9665, 0.7468], ["O", 0.5616, 0.4278, 0.7787], ["O", 0.3419, 0.6498, 0.9597], ["O", 0.6851, 0.2291, 0.7735], ["N", 0.4884, 0.6415, 0.685], ["O", 0.0859, 0.7356, 0.8987], ["Mg", 0.1411, 0.1626, 0.7703], ["O", 0.5241, 0.274, 0.836], ["O", 0.8589, 0.5796, 0.7413], ["O", 0.6372, 0.8487, 0.8542], ["N", 0.1384, 0.4914, 0.7047], ["O", 0.0031, 0.0172, 0.6306], ["O", 0.2698, 0.07, 0.8744], ["Mg", 0.5296, 0.2607, 0.7558], ["O", 0.8377, 0.6891, 0.9228], ["Mg", 0.8697, 0.5863, 0.8908], ["Mg", 0.6402, 0.1469, 0.6436], ["O", 0.0801, 0.2433, 0.9064], ["O", 0.4069, 0.9298, 0.8054], ["Y", 0.5073, 0.2852, 0.8847], ["Y", 0.138, 0.1406, 0.7091], ["O", 0.9644, 0.1285, 0.7889], ["O", 0.2338, 0.3034, 0.7416], ["Mg", 0.3621, 0.9796, 0.8945], ["Mg", 0.6336, 0.8174, 0.7093], ["O", 0.5421, 0.3319, 0.7186], ["Mg", 0.4858, 0.8306, 0.8309], ["N", 0.5608, 0.5389, 0.9573], ["O", 0.8157, 0.1727, 0.6303], ["O", 0.6537, 0.8722, 0.9232], ["Mg", 0.6198, 0.9556, 0.8843], ["Y", 0.9956, 0.8384, 0.656], ["Mg", 0.3378, 0.9848, 0.9506], ["Y", 0.4927, 0.3069, 0.6671], ["O", 0.1453, 0.8342, 0.6277], ["O", 0.9745, 0.5237, 0.9598], ["O", 0.5561, 0.1184, 0.8903], ["Y", 0.9119, 0.2904, 0.8653], ["N", 0.2641, 0.2709, 0.9653], ["O", 0.1746, 0.0239, 0.6764], ["Y", 0.6641, 0.1792, 0.9315], ["Mg", 0.8846, 0.7516, 0.7195], ["Y", 0.4474, 0.4819, 0.7189], ["O", 0.6799, 0.5045, 0.6776], ["O", 0.3114, 0.326, 0.6816], ["Mg", 0.1906, 0.4623, 0.7445], ["O", 0.7911, 0.1348, 0.8981], ["O", 0.6804, 0.98, 0.7376], ["Y", 0.5194, 0.6246, 0.7841], ["Y", 0.8339, 0.0249, 0.6568], ["O", 0.2848, 0.6538, 0.8263], ["Mg", 0.4861, 0.817, 0.6553], ["O", 0.3747, 0.6564, 0.6295], ["Y", 0.9023, 0.0788, 0.9272], ["Mg", 0.2242, 0.3856, 0.8837], ["Mg", 0.4137, 0.3234, 0.8085], ["O", 0.9822, 0.1631, 0.6882], ["O", 0.7901, 0.3183, 0.6928], ["O", 0.3887, 0.8829, 0.8622], ["O", 0.8306, 0.6585, 0.6302], ["O", 0.3896, 0.5919, 0.7502], ["O", 0.8018, 0.7587, 0.7972], ["Mg", 0.9262, 0.6123, 0.8352], ["Mg", 0.6972, 0.7333, 0.9384], ["O", 0.6053, 0.8499, 0.7929], ["Y", 0.2643, 0.5056, 0.6635], ["O", 0.7161, 0.3998, 0.9092], ["O", 0.8282, 0.1675, 0.9597], ["O", 0.3719, 0.4678, 0.8112], ["O", 0.6213, 0.3029, 0.9642], ["Mg", 0.7573, 0.5843, 0.7743], ["O", 0.8059, 0.2451, 0.8267], ["N", 0.8437, 0.841, 0.9732], ["O", 0.0712, 0.4433, 0.7789], ["O", 0.8545, 0.519, 0.8002], ["O", 0.8432, 0.6914, 0.8603], ["O", 0.3477, 0.1748, 0.6308], ["O", 0.9647, 0.5085, 0.8644], ["O", 0.6727, 0.8394, 0.6307], ["O", 0.6976, 0.7185, 0.7403], ["Mg", 0.144, 0.6677, 0.6952], ["O", 0.1141, 0.3277, 0.8462], ["O", 0.6398, 0.9716, 0.6803], ["O", 0.3786, 0.3734, 0.9049], ["O", 0.3164, 0.7968, 0.6779], ["O", 0.243, 0.5569, 0.9023], ["O", 0.1297, 0.769, 0.7718], ["O", 0.3483, 0.8547, 0.9232], ["Mg", 0.7737, 0.8063, 0.8396], ["Y", 0.353, 0.0467, 0.834], ["Mg", 0.488, 0.8351, 0.9435], ["Mg", 0.9889, 0.5642, 0.7677], ["Mg", 0.2151, 0.1782, 0.9203], ["Y", 0.5572, 0.0007, 0.7729], ["O", 0.1894, 0.3391, 0.6306], ["Mg", 0.2226, 0.9392, 0.7488], ["Y", 0.0422, 0.8933, 0.8766], ["O", 0.4909, 0.9731, 0.6282], ["Y", 0.7708, 0.5118, 0.9496], ["Y", 0.6145, 0.1093, 0.7093], ["Y", 0.0392, 0.8879, 0.8], ["O", 0.028, 0.5039, 0.6324], ["O", 0.5096, 0.1298, 0.6743], ["O", 0.5177, 0.0062, 0.9627], ["Mg", 0.4584, 0.3238, 0.9487], ["Mg", 0.7445, 0.4514, 0.7123], ["N", 0.2315, 0.1178, 0.8042], ["Mg", 0.3645, 0.5007, 0.9363], ["Mg", 0.2304, 0.7587, 0.8034], ["O", 0.0431, 0.9881, 0.918], ["O", 0.9766, 0.6798, 0.6871], ["Y", 0.3202, 0.962, 0.6546]]}, "structure_after_r2scan": {"lattice_angstrom": [[9.567, 5.524, 0.0], [-9.567, 5.524, 0.0], [0.0, 0.0, 47.434]], "sites_fractional": [["Ga", 0.0107, 0.5003, 0.5938], ["Ga", 0.1648, 0.8309, 0.5901], ["Ga", 0.0005, 0.0011, 0.5915], ["Ga", 0.1673, 0.3318, 0.5927], ["Ga", 0.3382, 0.6657, 0.5926], ["Ga", 0.3359, 0.1651, 0.5922], ["Ga", 0.4969, 0.4992, 0.5833], ["Ga", 0.6671, 0.8362, 0.592], ["Ga", 0.4975, 0.9927, 0.5898], ["Ga", 0.6686, 0.3327, 0.5922], ["Ga", 0.8366, 0.6642, 0.5911], ["Ga", 0.834, 0.1693, 0.5921], ["N", 0.172, 0.6667, 0.5782], ["N", 0.3334, 0.9995, 0.5775], ["N", 0.1696, 0.1658, 0.5783], ["N", 0.3301, 0.497, 0.5766], ["N", 0.5018, 0.8299, 0.5768], ["N", 0.5024, 0.3333, 0.5779], ["N", 0.6681, 0.6666, 0.5784], ["N", 0.8341, 0.0016, 0.5782], ["N", 0.6647, 0.1654, 0.578], ["N", 0.8381, 0.4977, 0.5789], ["N", 0.9972, 0.833, 0.5774], ["N", 0.0022, 0.3322, 0.5783], ["Ga", 0.1671, 0.6661, 0.5373], ["Ga", 0.3333, 0.9999, 0.5367], ["Ga", 0.1669, 0.1668, 0.5373], ["Ga", 0.3302, 0.4997, 0.5358], ["Ga", 0.4999, 0.8325, 0.5366], ["Ga", 0.5003, 0.331, 0.5361], ["Ga", 0.6691, 0.6691, 0.5363], ["Ga", 0.8338, 0.0009, 0.5372], ["Ga", 0.6668, 0.1664, 0.5371], ["Ga", 0.8348, 0.4994, 0.5376], ["Ga", 0.9999, 0.834, 0.5367], ["Ga", 0.0002, 0.3334, 0.5374], ["N", 0.0, 0.5, 0.5233], ["N", 0.1667, 0.8333, 0.5233], ["N", 0.0, 0.0, 0.5233], ["N", 0.1667, 0.3333, 0.5233], ["N", 0.3333, 0.6667, 0.5233], ["N", 0.3333, 0.1667, 0.5233], ["N", 0.5, 0.5, 0.5233], ["N", 0.6667, 0.8333, 0.5233], ["N", 0.5, 0.0, 0.5233], ["N", 0.6667, 0.3333, 0.5233], ["N", 0.8333, 0.6667, 0.5233], ["N", 0.8333, 0.1667, 0.5233], ["Ga", 0.0, 0.5, 0.482], ["Ga", 0.1667, 0.8333, 0.482], ["Ga", 0.0, 0.0, 0.482], ["Ga", 0.1667, 0.3333, 0.482], ["Ga", 0.3333, 0.6667, 0.482], ["Ga", 0.3333, 0.1667, 0.482], ["Ga", 0.5, 0.5, 0.482], ["Ga", 0.6667, 0.8333, 0.482], ["Ga", 0.5, 0.0, 0.482], ["Ga", 0.6667, 0.3333, 0.482], ["Ga", 0.8333, 0.6667, 0.482], ["Ga", 0.8333, 0.1667, 0.482], ["N", 0.1667, 0.6667, 0.4685], ["N", 0.3333, 1.0, 0.4685], ["N", 0.1667, 0.1667, 0.4685], ["N", 0.3333, 0.5, 0.4685], ["N", 0.5, 0.8333, 0.4685], ["N", 0.5, 0.3333, 0.4685], ["N", 0.6667, 0.6667, 0.4685], ["N", 0.8333, 1.0, 0.4685], ["N", 0.6667, 0.1667, 0.4685], ["N", 0.8333, 0.5, 0.4685], ["N", 0.0, 0.8333, 0.4685], ["N", 1.0, 0.3333, 0.4685], ["Ga", 0.1667, 0.6667, 0.4273], ["Ga", 0.3333, 1.0, 0.4273], ["Ga", 0.1667, 0.1667, 0.4273], ["Ga", 0.3333, 0.5, 0.4273], ["Ga", 0.5, 0.8333, 0.4273], ["Ga", 0.5, 0.3333, 0.4273], ["Ga", 0.6667, 0.6667, 0.4273], ["Ga", 0.8333, 1.0, 0.4273], ["Ga", 0.6667, 0.1667, 0.4273], ["Ga", 0.8333, 0.5, 0.4273], ["Ga", 0.0, 0.8333, 0.4273], ["Ga", 1.0, 0.3333, 0.4273], ["N", 0.0, 0.5, 0.4138], ["N", 0.1667, 0.8333, 0.4138], ["N", 0.0, 0.0, 0.4138], ["N", 0.1667, 0.3333, 0.4138], ["N", 0.3333, 0.6667, 0.4138], ["N", 0.3333, 0.1667, 0.4138], ["N", 0.5, 0.5, 0.4138], ["N", 0.6667, 0.8333, 0.4138], ["N", 0.5, 0.0, 0.4138], ["N", 0.6667, 0.3333, 0.4138], ["N", 0.8333, 0.6667, 0.4138], ["N", 0.8333, 0.1667, 0.4138], ["Ga", 0.0, 0.5, 0.3725], ["Ga", 0.1667, 0.8333, 0.3725], ["Ga", 0.0, 0.0, 0.3725], ["Ga", 0.1667, 0.3333, 0.3725], ["Ga", 0.3333, 0.6667, 0.3725], ["Ga", 0.3333, 0.1667, 0.3725], ["Ga", 0.5, 0.5, 0.3725], ["Ga", 0.6667, 0.8333, 0.3725], ["Ga", 0.5, 0.0, 0.3725], ["Ga", 0.6667, 0.3333, 0.3725], ["Ga", 0.8333, 0.6667, 0.3725], ["Ga", 0.8333, 0.1667, 0.3725], ["N", 0.1667, 0.6667, 0.359], ["N", 0.3333, 1.0, 0.359], ["N", 0.1667, 0.1667, 0.359], ["N", 0.3333, 0.5, 0.359], ["N", 0.5, 0.8333, 0.359], ["N", 0.5, 0.3333, 0.359], ["N", 0.6667, 0.6667, 0.359], ["N", 0.8333, 1.0, 0.359], ["N", 0.6667, 0.1667, 0.359], ["N", 0.8333, 0.5, 0.359], ["N", 0.0, 0.8333, 0.359], ["N", 1.0, 0.3333, 0.359], ["H", 0.3333, 1.0, 0.3375], ["H", 0.1667, 0.1667, 0.3375], ["H", 0.3333, 0.5, 0.3375], ["H", 0.5, 0.8333, 0.3375], ["H", 0.6667, 0.6667, 0.3375], ["H", 0.6667, 0.1667, 0.3375], ["H", 0.8333, 0.5, 0.3375], ["H", 0.0, 0.8333, 0.3375], ["H", 1.0, 0.3333, 0.3375], ["Ga", 0.9967, 0.5017, 0.9982], ["Ga", 0.1653, 0.8332, 0.0016], ["Ga", 0.9825, 0.985, 0.0016], ["Ga", 0.1772, 0.3217, 0.9965], ["Ga", 0.3346, 0.6595, 0.9995], ["Ga", 0.3161, 0.1784, 0.999], ["Ga", 0.5067, 0.5081, 0.9965], ["Ga", 0.6853, 0.8369, 0.001], ["Ga", 0.5082, 0.0047, 0.0013], ["Ga", 0.6521, 0.3249, 0.0028], ["Ga", 0.8332, 0.6891, 0.0028], ["Ga", 0.8355, 0.1725, 0.9982], ["N", 0.1688, 0.666, 0.0125], ["N", 0.3355, 0.0082, 0.011], ["N", 0.1472, 0.1521, 0.0158], ["N", 0.3346, 0.4955, 0.0126], ["N", 0.5053, 0.8315, 0.0116], ["N", 0.4911, 0.3349, 0.0139], ["N", 0.6614, 0.6661, 0.0163], ["N", 0.8315, 0.0099, 0.0152], ["N", 0.6714, 0.1706, 0.0147], ["N", 0.8263, 0.505, 0.0111], ["N", 0.006, 0.8343, 0.0168], ["N", 0.008, 0.3383, 0.0103], ["Ga", 0.167, 0.6661, 0.0542], ["Ga", 0.3336, 0.0026, 0.0538], ["Ga", 0.1642, 0.1652, 0.0555], ["Ga", 0.3337, 0.4985, 0.0537], ["Ga", 0.5011, 0.8322, 0.054], ["Ga", 0.4979, 0.3342, 0.0546], ["Ga", 0.6646, 0.6655, 0.0561], ["Ga", 0.8334, 0.0019, 0.0555], ["Ga", 0.6684, 0.1671, 0.0553], ["Ga", 0.8328, 0.5013, 0.054], ["Ga", 0.0011, 0.8342, 0.0566], ["Ga", 0.0024, 0.3336, 0.0529], ["N", 0.0, 0.5, 0.0682], ["N", 0.1667, 0.8333, 0.0682], ["N", 0.0, 0.0, 0.0682], ["N", 0.1667, 0.3333, 0.0682], ["N", 0.3333, 0.6667, 0.0682], ["N", 0.3333, 0.1667, 0.0682], ["N", 0.5, 0.5, 0.0682], ["N", 0.6667, 0.8333, 0.0682], ["N", 0.5, 0.0, 0.0682], ["N", 0.6667, 0.3333, 0.0682], ["N", 0.8333, 0.6667, 0.0682], ["N", 0.8333, 0.1667, 0.0682], ["Ga", 0.0, 0.5, 0.1095], ["Ga", 0.1667, 0.8333, 0.1095], ["Ga", 0.0, 0.0, 0.1095], ["Ga", 0.1667, 0.3333, 0.1095], ["Ga", 0.3333, 0.6667, 0.1095], ["Ga", 0.3333, 0.1667, 0.1095], ["Ga", 0.5, 0.5, 0.1095], ["Ga", 0.6667, 0.8333, 0.1095], ["Ga", 0.5, 0.0, 0.1095], ["Ga", 0.6667, 0.3333, 0.1095], ["Ga", 0.8333, 0.6667, 0.1095], ["Ga", 0.8333, 0.1667, 0.1095], ["N", 0.1667, 0.6667, 0.123], ["N", 0.3333, 1.0, 0.123], ["N", 0.1667, 0.1667, 0.123], ["N", 0.3333, 0.5, 0.123], ["N", 0.5, 0.8333, 0.123], ["N", 0.5, 0.3333, 0.123], ["N", 0.6667, 0.6667, 0.123], ["N", 0.8333, 1.0, 0.123], ["N", 0.6667, 0.1667, 0.123], ["N", 0.8333, 0.5, 0.123], ["N", 0.0, 0.8333, 0.123], ["N", 1.0, 0.3333, 0.123], ["Ga", 0.1667, 0.6667, 0.1643], ["Ga", 0.3333, 1.0, 0.1643], ["Ga", 0.1667, 0.1667, 0.1643], ["Ga", 0.3333, 0.5, 0.1643], ["Ga", 0.5, 0.8333, 0.1643], ["Ga", 0.5, 0.3333, 0.1643], ["Ga", 0.6667, 0.6667, 0.1643], ["Ga", 0.8333, 1.0, 0.1643], ["Ga", 0.6667, 0.1667, 0.1643], ["Ga", 0.8333, 0.5, 0.1643], ["Ga", 0.0, 0.8333, 0.1643], ["Ga", 1.0, 0.3333, 0.1643], ["N", 0.0, 0.5, 0.1778], ["N", 0.1667, 0.8333, 0.1778], ["N", 0.0, 0.0, 0.1778], ["N", 0.1667, 0.3333, 0.1778], ["N", 0.3333, 0.6667, 0.1778], ["N", 0.3333, 0.1667, 0.1778], ["N", 0.5, 0.5, 0.1778], ["N", 0.6667, 0.8333, 0.1778], ["N", 0.5, 0.0, 0.1778], ["N", 0.6667, 0.3333, 0.1778], ["N", 0.8333, 0.6667, 0.1778], ["N", 0.8333, 0.1667, 0.1778], ["Ga", 0.0, 0.5, 0.219], ["Ga", 0.1667, 0.8333, 0.219], ["Ga", 0.0, 0.0, 0.219], ["Ga", 0.1667, 0.3333, 0.219], ["Ga", 0.3333, 0.6667, 0.219], ["Ga", 0.3333, 0.1667, 0.219], ["Ga", 0.5, 0.5, 0.219], ["Ga", 0.6667, 0.8333, 0.219], ["Ga", 0.5, 0.0, 0.219], ["Ga", 0.6667, 0.3333, 0.219], ["Ga", 0.8333, 0.6667, 0.219], ["Ga", 0.8333, 0.1667, 0.219], ["N", 0.1667, 0.6667, 0.2325], ["N", 0.3333, 1.0, 0.2325], ["N", 0.1667, 0.1667, 0.2325], ["N", 0.3333, 0.5, 0.2325], ["N", 0.5, 0.8333, 0.2325], ["N", 0.5, 0.3333, 0.2325], ["N", 0.6667, 0.6667, 0.2325], ["N", 0.8333, 1.0, 0.2325], ["N", 0.6667, 0.1667, 0.2325], ["N", 0.8333, 0.5, 0.2325], ["N", 0.0, 0.8333, 0.2325], ["N", 1.0, 0.3333, 0.2325], ["H", 0.3333, 1.0, 0.254], ["H", 0.1667, 0.1667, 0.254], ["H", 0.3333, 0.5, 0.254], ["H", 0.5, 0.8333, 0.254], ["H", 0.6667, 0.6667, 0.254], ["H", 0.6667, 0.1667, 0.254], ["H", 0.8333, 0.5, 0.254], ["H", 0.0, 0.8333, 0.254], ["H", 1.0, 0.3333, 0.254], ["O", 0.1156, 0.7879, 0.8325], ["O", 0.3857, 0.143, 0.9272], ["Y", 0.1638, 0.6526, 0.9343], ["Mg", 0.1864, 0.1749, 0.647], ["Y", 0.2042, 0.6665, 0.8676], ["Mg", 0.0697, 0.1425, 0.8263], ["Mg", 0.1921, 0.4527, 0.8138], ["O", 0.1498, 0.8358, 0.9625], ["O", 0.424, 0.0418, 0.7432], ["Y", 0.8562, 0.4869, 0.6544], ["Y", 0.8001, 0.9094, 0.7656], ["Mg", 0.8879, 0.2563, 0.7897], ["O", 0.8168, 0.8265, 0.6836], ["Mg", 0.991, 0.8359, 0.9439], ["O", 0.6614, 0.3263, 0.6315], ["Y", 0.6546, 0.6617, 0.6566], ["O", 0.968, 0.9547, 0.84], ["Mg", 0.9644, 0.3187, 0.6976], ["Mg", 0.69, 0.3267, 0.809], ["N", 0.037, 0.9558, 0.7464], ["O", 0.5629, 0.4122, 0.7807], ["O", 0.3387, 0.6458, 0.9598], ["O", 0.6835, 0.2208, 0.7714], ["N", 0.4882, 0.6374, 0.6843], ["O", 0.0841, 0.7275, 0.8984], ["Mg", 0.1325, 0.1502, 0.7702], ["O", 0.5158, 0.263, 0.8358], ["O", 0.8592, 0.5742, 0.7409], ["O", 0.6345, 0.8409, 0.8543], ["N", 0.1403, 0.4867, 0.7051], ["O", 0.0035, 0.0147, 0.6307], ["O", 0.2671, 0.0607, 0.8741], ["Mg", 0.5247, 0.2518, 0.7553], ["O", 0.8365, 0.6845, 0.9227], ["Mg", 0.8672, 0.5787, 0.8907], ["Mg", 0.64, 0.1433, 0.6444], ["O", 0.0787, 0.2391, 0.908], ["O", 0.4037, 0.9209, 0.8053], ["Y", 0.5005, 0.2767, 0.8841], ["Y", 0.1345, 0.1349, 0.7093], ["O", 0.9562, 0.1184, 0.7887], ["O", 0.2286, 0.2944, 0.7421], ["Mg", 0.3606, 0.9727, 0.8942], ["Mg", 0.6342, 0.8104, 0.7088], ["O", 0.5377, 0.3322, 0.7189], ["Mg", 0.4838, 0.8226, 0.8308], ["N", 0.5583, 0.5366, 0.9571], ["O", 0.8147, 0.1685, 0.6305], ["O", 0.6493, 0.8662, 0.9234], ["Mg", 0.6143, 0.9464, 0.8843], ["Y", 0.9957, 0.8343, 0.6562], ["Mg", 0.3358, 0.9816, 0.9505], ["Y", 0.4913, 0.3034, 0.6682], ["O", 0.1472, 0.8356, 0.6277], ["O", 0.9731, 0.5222, 0.9599], ["O", 0.5539, 0.1135, 0.89], ["Y", 0.9, 0.2806, 0.8639], ["N", 0.2614, 0.2635, 0.9655], ["O", 0.173, 0.0195, 0.6765], ["Y", 0.6616, 0.1759, 0.931], ["Mg", 0.8871, 0.7491, 0.7202], ["Y", 0.4432, 0.4801, 0.719], ["O", 0.6807, 0.5004, 0.6774], ["O", 0.3064, 0.3197, 0.6816], ["Mg", 0.187, 0.454, 0.7453], ["O", 0.7876, 0.1269, 0.8975], ["O", 0.6725, 0.9658, 0.7375], ["Y", 0.5149, 0.613, 0.7853], ["Y", 0.8343, 0.0215, 0.6571], ["O", 0.2819, 0.6434, 0.8263], ["Mg", 0.4864, 0.8121, 0.655], ["O", 0.3777, 0.6514, 0.6289], ["Y", 0.8984, 0.0734, 0.927], ["Mg", 0.2169, 0.3764, 0.8839], ["Mg", 0.4048, 0.3085, 0.8083], ["O", 0.9732, 0.1546, 0.6902], ["O", 0.7885, 0.3131, 0.6935], ["O", 0.3879, 0.8744, 0.8624], ["O", 0.8313, 0.6547, 0.6301], ["O", 0.3858, 0.5835, 0.7515], ["O", 0.7941, 0.7489, 0.7972], ["Mg", 0.9238, 0.6032, 0.8352], ["Mg", 0.6959, 0.7296, 0.9383], ["O", 0.5982, 0.8385, 0.7929], ["Y", 0.2636, 0.5033, 0.6634], ["O", 0.7115, 0.3936, 0.9093], ["O", 0.8253, 0.1633, 0.9595], ["O", 0.363, 0.4521, 0.811], ["O", 0.6182, 0.2995, 0.9641], ["Mg", 0.7534, 0.5778, 0.7734], ["O", 0.7951, 0.2405, 0.8255], ["N", 0.8434, 0.8392, 0.9729], ["O", 0.0661, 0.4346, 0.7791], ["O", 0.8538, 0.5167, 0.7996], ["O", 0.8409, 0.6829, 0.86], ["O", 0.3496, 0.173, 0.6309], ["O", 0.962, 0.5001, 0.8642], ["O", 0.6745, 0.8368, 0.6306], ["O", 0.6917, 0.7042, 0.7404], ["Mg", 0.1453, 0.6639, 0.6963], ["O", 0.1043, 0.3161, 0.8462], ["O", 0.6392, 0.9683, 0.6797], ["O", 0.3753, 0.3678, 0.9047], ["O", 0.3136, 0.7884, 0.677], ["O", 0.2441, 0.552, 0.9023], ["O", 0.1291, 0.7617, 0.7718], ["O", 0.3462, 0.8505, 0.9234], ["Mg", 0.77, 0.7973, 0.8398], ["Y", 0.3476, 0.0357, 0.8338], ["Mg", 0.4852, 0.8315, 0.9439], ["Mg", 0.987, 0.558, 0.7676], ["Mg", 0.2112, 0.1738, 0.9215], ["Y", 0.5526, 0.9912, 0.7728], ["O", 0.1892, 0.3356, 0.6305], ["Mg", 0.219, 0.9343, 0.7497], ["Y", 0.0399, 0.8857, 0.8766], ["O", 0.4904, 0.9714, 0.6282], ["Y", 0.7684, 0.5075, 0.9495], ["Y", 0.6147, 0.1021, 0.7099], ["Y", 0.0325, 0.8752, 0.8001], ["O", 0.028, 0.5026, 0.632], ["O", 0.5087, 0.1263, 0.6753], ["O", 0.516, 0.0038, 0.9628], ["Mg", 0.4558, 0.3214, 0.9481], ["Mg", 0.7407, 0.4467, 0.7125], ["N", 0.2249, 0.1048, 0.8035], ["Mg", 0.3645, 0.502, 0.9349], ["Mg", 0.228, 0.7493, 0.8034], ["O", 0.0402, 0.9825, 0.9177], ["O", 0.9787, 0.6758, 0.6869], ["Y", 0.3207, 0.9591, 0.6553]]}, "definitions": "The barrier for holes is the channel's valence edge less the insulator's, and that for electrons is the insulator's conduction edge less the channel's. By our own rule, the glass's valence edge passes over one filled level for every 20 anions, which in oxides usually puts it 0.2 to 0.7 eV under the highest, and with nitrogen can put it further. Its conduction edge passes over up to as many empty levels that are spread over fewer than ten atoms.", "run_times": ["r²SCAN and HSE06 on the channel's crystal (4 atoms): 11 s on 16 vCPUs (Intel Xeon).", "melt, quench and vibrations of the glass with PET-MAD, 6 runs (118 atoms): 2,287 to 2,419 s each on 4 vCPUs (AMD EPYC).", "r²SCAN relaxation of the glass in the DFT code, 6 runs (118 atoms): 241 to 611 s each on 16 vCPUs (Intel Xeon).", "levels of the glass in the DFT code, once with HSE06 and twice with dielectric-dependent PBE0, 6 runs (118 atoms): 428 to 730 s each on 16 vCPUs (Intel Xeon).", "melt and quench of the insulator on the channel with PET-MAD, 10 runs (299 atoms): 1,150 to 1,683 s each on 16 vCPUs (AMD EPYC).", "r²SCAN relaxation of the stack in the DFT code, 10 runs (389 atoms): 443 to 1,243 s each on 16 vCPUs (Intel Xeon)."]}